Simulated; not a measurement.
{"formula": "In7GaSn4", "space_group": "C2/m", "property": "relaxed structure and formation energy", "method": {"name": "r²SCAN", "program": "dft", "known_error": "On alloys and other crystals with few anions or none in our tests, it missed measured formation enthalpies by 0.05 eV per atom and volumes by 1.5% on average. Its competing phases and elements may have used any of our builds. Put on one zero, their energies agreed within 0.13 meV per atom in nine of ten, but about one magnetic run in fifty ended in another state."}, "notes": ["A learned potential took the relaxation's first steps, and DFT finished it. No distortion of lower symmetry was looked for, except any that an order of spins or orbitals brings, so the crystal may be unstable against one.", "The values with spin–orbit coupling rest on a further run, with no atom moved. All the others leave it out.", "The hull is built from a list of measured and predicted phases of these elements, in the same method. Most of those were relaxed by a learned potential and then loosely by DFT, which in a few left the potential's cell as it was.", "The states at the Fermi level are averaged over about 0.1 eV.", "A label such as In1 counts that element's sites, in the structure's order.", "The formation energy is relative to tetragonal In, α-Ga and grey Sn.", "Our list of phases has no other structure of this formula, so none was compared.", "r²SCAN puts grey tin, the reference for Sn, about 0.1 eV per atom too far below white tin, the metal (against the real difference in Mehl et al., arXiv:2010.07168). So a metal's formation energy can be about 0.1 eV too high for each Sn atom, as our fit to measured intermetallics also finds, with a wide scatter. That changes its energy above the hull only where elemental Sn is a competing phase."], "values": {"formation_energy_eV_per_atom": 0.108, "energy_above_hull_meV_per_atom": 108, "cohesive_energy_eV_per_atom": 2.61, "band_gap_eV": 0.0, "states_at_fermi_level_per_eV_per_atom": 0.48, "unenhanced_sommerfeld_coefficient_mJ_per_K2_per_mol_of_atoms": 1.13, "density_g_per_cm3": 6.76, "volume_Å3_per_atom": 27.61, "magnetic_order": "none", "formation_energy_with_spin_orbit_eV_per_atom": 0.107, "band_gap_with_spin_orbit_eV": 0.0, "states_at_fermi_level_with_spin_orbit_per_eV_per_atom": 0.48, "dimensions_of_bonding": 3, "is_polar": false, "nearest_neighbours_Å": {"In–Ga": 2.78, "In–Sn": 2.97}, "neighbours": {"In1": "2 Ga at 2.78 Å (180° apart) and 4 Sn (2 at 3.10 and 2 at 3.14 Å)", "In2": "5 Sn at 2.97 to 3.26 Å and 3 In (1 at 3.11 and 2 at 3.29 Å)", "In3": "1 Ga at 2.92 Å, 4 Sn (1 at 3.09 and 3 at 3.14 Å) and 3 In (1 at 3.21 and 2 at 3.30 Å)", "In4": "1 Ga at 2.88 Å, 5 Sn (1 at 3.10, 2 at 3.44 and 2 at 3.64 Å) and 4 In (1 at 3.11, 1 at 3.21 and 2 at 3.29 Å)", "Ga": "6 In (2 at 2.78, 2 at 2.88 and 2 at 2.92 Å) [octahedron, angles 67 to 113°]", "Sn1": "8 In at 2.97 to 3.44 Å [distorted hexagonal bipyramid]", "Sn2": "8 In at 3.09 to 3.64 Å"}, "lowest_mixture_of_other_formulas": [{"formula": "In", "share_of_atoms": 0.583}, {"formula": "Sn", "share_of_atoms": 0.333}, {"formula": "Ga", "share_of_atoms": 0.083}], "energy_above_that_mixture_meV_per_atom": 108}, "structure": {"cell": {"a": 14.052, "b": 5.562, "c": 10.069, "beta": 122.63}, "sites": [["In", "2a", 0, 0, 0], ["In", "4i", 0.1535, 0, 0.5403], ["In", "4i", 0.324, 0, 0.0706], ["In", "4i", 0.4101, 0, 0.6663], ["Ga", "2b", 0, 0.5, 0], ["Sn", "4i", 0.0797, 0, 0.7663], ["Sn", "4i", 0.2449, 0, 0.3035]], "relaxed_in": "r²SCAN", "before_relaxation": {"source": "a calculated one from the Alexandria database", "space_group": "C2/m", "cell": {"a": 14.021, "b": 5.513, "c": 10.32, "beta": 121.48}, "sites": [["In", "2a", 0, 0, 0], ["In", "4i", 0.1579, 0, 0.5444], ["In", "4i", 0.3181, 0, 0.0606], ["In", "4i", 0.4162, 0, 0.6641], ["Ga", "2b", 0, 0.5, 0], ["Sn", "4i", 0.0721, 0, 0.7581], ["Sn", "4i", 0.2399, 0, 0.2985]]}}, "notes_on_the_results": {"notes": ["No lower state came from starting with parallel or opposed spins."]}, "run_times": {"relaxation_and_ground_state": ["The learned potential PET-MAD, first guess at the structure, which DFT may not use (12 atoms): 10 s on 4 vCPUs (Intel Xeon).", "r²SCAN single point, 3 runs (12 atoms): from 9 s (108 k-points, light settings) to 13 s (30 k-points, spin-polarised) on 4 vCPUs (AMD EPYC), summing to 33 s.", "r²SCAN single point, 8 runs: from 8 s (12 atoms, 288 k-points) to 28 s (24 atoms, 60 k-points, spin-polarised, light settings) on 16 vCPUs, summing to 1.8 min.", "r²SCAN relaxation, 2 runs (12 atoms, 7 steps): 19 s (120 k-points) and 37 s (288 k-points) on 16 vCPUs.", "r²SCAN single point with band energies (12 atoms, 160 k-points, bands at 206 k-points): 19 s on 16 vCPUs (AMD EPYC).", "r²SCAN single point with density of states (12 atoms, 72 k-points, 576-point k-mesh for the density of states): 14 s on 16 vCPUs (AMD EPYC).", "r²SCAN+SOC single point with density of states (12 atoms, 72 k-points, 576-point k-mesh for the density of states): 45 s on 16 vCPUs (AMD EPYC).", "Together these used 67 vCPU-minutes."]}}